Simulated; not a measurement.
{"formula": "Sc2Co3Si", "space_group": "P6_3/mmc", "property": "electron–phonon coupling and superconductivity", "method": {"name": "An attempt at harmonic phonons and their coupling to the electrons by linear response in r²SCAN, without spin–orbit coupling, and then at the isotropic Eliashberg equations, with an assumed μ* of 0.13, the conventional value (arXiv:cond-mat/9604124), which we take at the phonons' root mean square energy", "program": "dft", "known_error": "In our tests on 39 superconductors it gave 0.3 to 5.5 times the measured transition temperature, and typically 1.3 times, on 20 its λ was typically 1.5 times the value inferred from experiment, and a few metals that hardly superconduct, or don't, got transitions of up to 12 K."}, "notes": ["With an eighth of the points on the mesh for the Fermi surface, λ comes out within 1%. The full mesh's density of states is within 3% of the converged one. The phonons' own mesh wasn't refined. At q = (0.5, 0, 0) and q = (0.5, 0, 0.5) in the reciprocal axes of the cell that is given, where a distortion would double the primitive cell, the phonons are merely interpolated, so an instability there could be missed.", "The remaining notes are on the crystal's structure and ground state.", "r²SCAN puts the magnetic metals Cr, Fe and Co too low in energy beside many of their compounds, so one that has been made can seem unstable, most of all where that element is among its competing phases.", "r²SCAN can give a metal moments that are too large, or that the real one lacks, and can choose the wrong order."], "caution": "Some of these results are doubtful; see the notes after them.", "values": {"electron_phonon_coupling_lambda": null, "superconducting_temperature_K": null}, "structure": {"cell": {"a": 4.911, "c": 7.949}, "sites": [["Sc", "4f", "1/3", "2/3", 0.0668], ["Co", "6h", 0.8282, 0.6564, 0.25], ["Si", "2a", 0, 0, 0]], "relaxed_in": "r²SCAN", "starting_structure": "a calculated one from the Materials Project"}, "ground_state": {"method": "r²SCAN", "program": "dft", "energy_above_hull_meV_per_atom": 15, "magnetic_order": "antiferromagnetic"}, "notes_on_the_results": {"notes": ["No value is given. The ground state has moments, which a run in PBEsol didn't keep, and this calculation is of the crystal without them.", "The run's numbers follow all the same. They may be far off.", "The DFT code relaxed the crystal again in r²SCAN, where its volume is 4.0% smaller and its cell's proportions change by 9%. Linear response gave its harmonic phonons and their coupling to the electrons, on a mesh that stands for a supercell 15 Å wide. The electrons' smearing of 0.4 eV, with which the phonons were calculated, can hide a weak charge-density wave. For the sums over the Fermi surface, the phonons and their coupling were interpolated onto a much denser mesh.", "Coupling: λ = 0.32, with 0.73 states per eV per atom at r²SCAN's Fermi level. The phonons that couple have a logarithmic mean of 22.8 meV and a root mean square of 24.8 meV, so λ⟨ω²⟩ = 199 meV². That product goes inversely as the mass of the atoms that move, so it weighs light atoms most, and compares the strength of scattering only between crystals of like masses. The highest phonon is 48.1 meV.", "Phonons under 22.5 meV give half of λ. By wavevector, the 44% of the zone that couples most strongly gives half. The three lowest of the 36 branches give 10%. By the atoms that move, Sc gives 0.10, Co gives 0.19 and Si gives 0.03.", "Transition: the isotropic Eliashberg equations give none down to 0.1 K with an assumed repulsion of μ* = 0.13, and 0.24 K with 0.10.", "The coupling makes the electrons 1 + λ = 1.32 times as heavy, and with that their heat capacity over the temperature is γ = 13.65 mJ/(mol K²) per formula unit. The bands alone give a plasma energy of E = 2.8 eV and a Fermi speed of v = 0.23 × 10⁶ m/s, in the mean over directions. With no isotropic transition, no gap, penetration depth or coherence length is given."]}, "run_times": {"this_property": ["r²SCAN single point, 2 runs (12 atoms): 6 s (75 k-points) and 25 s (700 k-points) on 4 vCPUs (Intel Xeon).", "r²SCAN relaxation, 2 runs (12 atoms, 320 k-points): 15 s (2 steps) and 19 s (6 steps) on 4 vCPUs (Intel Xeon 6975P-C).", "r²SCAN DFPT electron–phonon coupling with its ground state, Boltzmann resistivity and Eliashberg equations (12 atoms, 144 k-points, 18-point q-mesh, 3,888-point fine k- and q-mesh): 15 min on 60 vCPUs (Intel Xeon).", "Together these used 15 vCPU-hours."]}}